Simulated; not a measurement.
{"formula": "Zr6PtGa", "space_group": "Pm-3", "property": "Bader charges", "method": {"name": "r²SCAN, with Bader's analysis of the density", "program": "our DFT code", "known_error": "In our tests on over 100 crystals, our DFT code's and VASP's mean charges of an element differed by 0.01 e in the median, and by about 0.3 e at most, in perchlorates, where our DFT code's match a calculation with all the electrons."}, "notes": ["A Bader charge is not an oxidation state: in a salt it's usually smaller, and in an alloy it also counts how the atoms share the space.", "Our own script averages the atoms' charges, and gives any maximum of the density on a bond between two like atoms of a non-metal or metalloid to those atoms.", "Electrons between the atoms, as in an electride, count as an atom's unless the density has a maximum there.", "The values leave out spin–orbit coupling."], "caution": "The crystal's structure or ground state is in some doubt; see the notes after the results.", "structure": {"cell": {"a": 5.463}, "sites": [["Zr", "6f", 0.246, 0, 0.5], ["Pt", "1a", 0, 0, 0], ["Ga", "1b", 0.5, 0.5, 0.5]], "relaxed_in": "r²SCAN", "starting_structure": "a calculated one from the Alexandria database"}, "values": {"mean_charges_e": {"Zr": 0.71, "Pt": -2.62, "Ga": -1.62}, "mean_basin_volumes_Å3": {"Zr": 18.1, "Pt": 29.8, "Ga": 25.0}}, "ground_state": {"method": "r²SCAN", "program": "our DFT code", "energy_above_hull_meV_per_atom": 42, "magnetic_order": "ferromagnetic", "kind_of_order_is_decided_in_this_method": false}, "notes_on_the_results": {"notes": ["The remaining notes are on the crystal's structure and ground state.", "The magnetic order is undecided, since the lowest states are too close to rank with confidence. DFT often gives a metal weak moments that the real one lacks, so this one's may not be real."]}, "run_times": {"this_property": ["Our DFT code, r²SCAN single point with Bader charges (8 atoms, 9×9×9 k-mesh, spin-polarised): 57 s on 4 vCPUs (AMD EPYC)."]}}